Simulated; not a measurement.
{"formula": "K3Bi", "space_group": "P6_3/mmc", "property": "electric field gradients and quadrupole couplings", "method": {"name": "r²SCAN+rVV10", "program": "dft", "known_error": "In our tests on 74 crystals, 83 quadrupole couplings of various elements lay typically 10% from the measured ones, and within 25% four times in five, though small ones can be far off."}, "notes": ["The gradients are for atoms at rest. Vzz is the tensor's principal value of largest size. A coupling is the size of eQVzz/h, for the isotope's tabulated quadrupole moment Q (Stone, IAEA, INDC(NDS)-0833, 2021, and for Bi arXiv:2503.19488). A site's number counts its element's sites in the structure's order. The gradients are calculated with harder PAW data than usual, which can change the gradients at elements other than Bi by about a tenth.", "Spin–orbit coupling is left out, which can move the gradients at and beside Bi. In our tests it moved some heavy elements' by next to nothing, and Bi's in Bi₂Se₃ by over half.", "The remaining notes are on the crystal's structure and ground state.", "The ground state's two gaps alone don't show whether spin–orbit coupling has inverted the bands.", "Without spin–orbit coupling, the gap in r²SCAN+rVV10 of a compound of Pb, Bi or Po can be far wider than the real one, as it is in PbTe and Bi₂Te₃.", "With spin–orbit coupling a gap in r²SCAN+rVV10 is usually too narrow, unless the bands are inverted, so it needn't be nearer the real one than the gap without."], "structure": {"cell": {"a": 6.127, "c": 10.858}, "sites": [["K", "2b", 0, 0, 0.25], ["K", "4f", "1/3", "2/3", 0.5827], ["Bi", "2c", "1/3", "2/3", 0.25]], "relaxed_in": "r²SCAN+rVV10", "starting_structure": "a measured one from the Crystallography Open Database"}, "values": {"sites": {"K1": {"Vzz_1e21_V_per_m2": 3.54, "asymmetry": 0.0, "isotope": "39K", "quadrupole_coupling_size_MHz": 5.15, "highest_NQR_line_MHz": 2.58}, "K2": {"Vzz_1e21_V_per_m2": -1.04, "asymmetry": 0.0, "isotope": "39K", "quadrupole_coupling_size_MHz": 1.52, "highest_NQR_line_MHz": 0.758}, "Bi": {"Vzz_1e21_V_per_m2": 6.68, "asymmetry": 0.0, "Vzz_axis": "along c (towards a neighbouring K)", "isotope": "209Bi", "quadrupole_coupling_size_MHz": 68.2, "highest_NQR_line_MHz": 11.4}}}, "ground_state": {"method": "r²SCAN+rVV10", "program": "dft", "energy_above_hull_meV_per_atom": 0, "magnetic_order": "none"}, "notes_on_the_results": {"notes": ["By Löwdin's projections, Bi's p orbital along the axis of Vzz holds 1.56 electrons, and the two across it 1.59 each on average. These counts move charge from anions to cations, so they compare only between sites with like neighbours, and to about 0.03 electron. In our tests an imbalance of under 0.2 electron followed the gradient poorly."]}, "run_times": {"this_property": ["r²SCAN+rVV10 single point with electric field gradients (8 atoms, 144 k-points, 800 eV cutoff): 32 s on 4 vCPUs (AMD EPYC).", "r²SCAN+rVV10 single point (8 atoms, 144 k-points): 16 s on 4 vCPUs (AMD EPYC).", "Together these used 3.2 vCPU-minutes."]}}